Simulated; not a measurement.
{"formula": "Cs2Pu(PO4)2", "space_group": "P-3m1", "property": "relaxed structure and formation energy", "method": {"name": "r²SCAN", "program": "dft", "known_error": "On compounds of Pa to Cm in our tests, with or without rVV10, it missed over 50 measured formation enthalpies by 0.07 to 0.08 eV per atom and 147 volumes by 2.2% on average."}, "notes": ["A learned potential took the relaxation's first steps, and DFT finished it. No distortion of lower symmetry was looked for, except any that an order of spins or orbitals brings, so the crystal may be unstable against one.", "The values with spin–orbit coupling rest on a further run, with no atom moved and the spins started along c. All the others leave it out. With Pa to Cm we haven't tested the coupling's effect on the formation energy against measurement, and it can differ much between functionals and between programs.", "The hull is built from a list of measured and predicted phases of these elements, in the same method. Most of those were relaxed by a learned potential and then loosely by DFT, which in a few left the potential's cell as it was.", "In our tests the cohesive energies of Th to Cm missed by up to 1 eV per atom.", "The density takes Pu's mass number as 244.", "A label such as O1 counts that element's sites, in the structure's order.", "A partly filled 5f shell has several states in r²SCAN, and a calculation can end in one that is up to 0.1 eV per atom above the lowest, with another gap and another ranking of the magnetic orders.", "The moments on plutonium are the spins alone, without the orbital moment, which opposes the spin and is usually as large or larger. The real moments on plutonium, and their order, may be quite different, or they may vanish.", "Plutonium has no stable isotope, so this crystal is radioactive.", "Its gap is called direct or indirect in the zone of the magnetic cell, which is twice as large as the crystal's primitive cell and folds its bands. r²SCAN puts the filled 5f levels of plutonium too high and the empty ones too low, so the real gap may be much wider than r²SCAN's, as it was by 1.5 to 2 eV in our tests of three dioxides.", "With spin–orbit coupling a gap in r²SCAN is usually too narrow, so it needn't be nearer the real one than the gap without.", "r²SCAN can choose the wrong magnetic order, or give one to a crystal that really has none."], "caution": "Some of these results are doubtful; see the notes after them.", "structure": {"cell": {"a": 5.714, "c": 9.344}, "sites": [["Cs", "2d", "1/3", "2/3", 0.3318], ["Pu", "1a", 0, 0, 0], ["P", "2d", "1/3", "2/3", 0.8089], ["O", "2d", "1/3", "2/3", 0.6475], ["O", "6i", 0.1863, 0.8137, 0.8662]], "relaxed_in": "r²SCAN", "before_relaxation": {"source": "a guess, made by putting other elements into another crystal's structure, and relaxing or resizing it with learned potentials", "space_group": "P-3", "cell": {"a": 5.545, "c": 9.758}, "sites": [["Cs", "2d", "1/3", "2/3", 0.3448], ["Pu", "1a", 0, 0, 0], ["P", "2d", "1/3", "2/3", 0.8118], ["O", "2d", "1/3", "2/3", 0.657], ["O", "6g", 0.1332, 0.3705, 0.8667]]}}, "values": {"formation_energy_eV_per_atom": -2.735, "energy_above_hull_meV_per_atom": 0, "cohesive_energy_eV_per_atom": 5.36, "band_gap_eV": 1.51, "gap_is_direct": true, "least_direct_gap_eV": 1.51, "density_g_per_cm3": 4.4, "volume_Å3_per_atom": 20.32, "magnetic_order": "antiferromagnetic", "kind_of_order_is_decided_in_this_method": true, "net_moment_μB_per_formula_unit": 0.0, "formation_energy_with_spin_orbit_eV_per_atom": -2.747, "band_gap_with_spin_orbit_eV": 1.3, "dimensions_of_bonding": 3, "is_polar": false, "nearest_neighbours_Å": {"P–O": 1.51, "Pu–O": 2.23, "Cs–O": 2.95}, "neighbours": {"Cs": "10 O (1 at 2.95, 3 at 3.30 and 6 at 3.41 Å)", "Pu": "6 O at 2.23 Å [PuO₆ octahedron]", "P": "4 O (1 at 1.51 and 3 at 1.55 Å)", "O1": "1 P at 1.51 Å and 4 Cs (1 at 2.95 and 3 at 3.30 Å)", "O2": "1 P at 1.55 Å, 1 Pu at 2.23 Å and 2 Cs at 3.41 Å"}, "shortest_distances_of_other_pairs_Å": {"Cs–P": 3.55}, "lowest_mixture_of_other_formulas": [{"formula": "CsPO3", "space_group": "P2_1/c", "share_of_atoms": 0.769, "formation_energy_eV_per_atom": -2.452, "structure_is_from": "the Materials Project"}, {"formula": "PuO2", "space_group": "Fm-3m", "share_of_atoms": 0.231, "formation_energy_eV_per_atom": -3.581, "structure_is_from": "the Materials Project"}], "energy_above_that_mixture_meV_per_atom": -22}, "notes_on_the_results": {"notes": ["The crystal's relaxation began in space group P-3 with 13 atoms in the primitive cell, and ended within 0.03 Å of the higher symmetry of space group P-3m1.", "Through its 6 O, Pu shares corners with 6 P. Through its 4 O, P shares corners with 3 Pu. That count leaves out Cs.", "The formation energy is relative to bcc Cs, distorted δ-Pu (not its usual form, antiferromagnetic in r²SCAN, unlike the real metal), black P (measured enthalpies usually start from red P or else from white P, which lies higher) and O₂ molecules.", "Another structure of this formula, one built by analogy with a form of Cs₂ZrP₂O₈, in space group P-3, lies 1 meV per atom above the crystal, which counts as a tie, and has nearly the same volume.", "In its magnetic order, a distortion shifts atoms by up to 0.01 Å, which is averaged out in the structure that is given."]}, "run_times": {"relaxation_and_ground_state": ["The learned potential PET-OMat, first guess at the structure, which DFT may not use (13 atoms): 9 s on 4 vCPUs (AMD EPYC).", "r²SCAN single point, 4 runs (spin-polarised): from 23 s (13 atoms, 24 k-points, light settings) to 40 s (13 atoms, 48 k-points) on 4 vCPUs, summing to 1.9 min.", "r²SCAN single point, 2 runs (26 atoms, 12 k-points, spin-polarised, light settings): 18 s each on 16 vCPUs.", "r²SCAN relaxation, 6 runs (spin-polarised): from 32 s (13 atoms, 48 k-points, 5 steps) to 5.7 min (26 atoms, 96 k-points, 2 steps) on 16 vCPUs, summing to 15 min.", "r²SCAN single point with band energies, 3 runs (26 atoms, spin-polarised): from 71 s (12 k-points, bands at 12 k-points) to 11 min (96 k-points, bands at 80 k-points) on 16 vCPUs (Intel Xeon), summing to 23 min.", "r²SCAN+SOC single point with band energies, 2 runs (26 atoms, 12 k-points): 34 min (bands at 12 k-points) and 1.7 h (with a search for the band edges over many further k-points) on 16 vCPUs (Intel Xeon).", "Together these used 46 vCPU-hours."]}}